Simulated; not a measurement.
{"formula": "CuMg30CrO32", "space_group": "P4/mmm", "property": "refractive index and optical absorption", "method": {"name": "r²SCAN+U by independent particles, moved to HSE06's gap, without excitons, local fields, phonons or spin–orbit coupling", "program": "dft", "known_error": "We have no test on magnets, and in our tests on 54 other crystals with direct gaps over 1.2 eV, it missed the refractive index measured below the gap by 3% on average."}, "notes": ["The onsets share the error of HSE06's gap. In our tests on 44 magnetic insulators of 3d metals, HSE06 missed the measured gap, mostly an edge of absorption, by 0.7 eV on average, and was usually too wide.", "The remaining notes are on the crystal's structure and ground state.", "r²SCAN binds monovalent Cu in oxides too weakly against divalent Cu and the metal, by about 0.1 eV for each Cu atom in our test against measurement. So it makes Cu₂O unstable against CuO and Cu, though the real one is stable.", "In our tests on oxides, the gap in r²SCAN with a U missed measured ones by 0.5 eV on average, and was about as often too wide as too narrow.", "r²SCAN+U can choose the wrong magnetic order, or give one to a crystal that really has none."], "caution": "Some of these results are doubtful; see the notes after them.", "structure": {"cell": {"a": 8.409, "c": 8.438}, "sites": [["Cu", "1a", 0, 0, 0], ["Mg", "1c", 0.5, 0.5, 0], ["Mg", "1d", 0.5, 0.5, 0.5], ["Mg", "2e", 0, 0.5, 0.5], ["Mg", "2f", 0, 0.5, 0], ["Mg", "4j", 0.2482, 0.2482, 0], ["Mg", "4k", 0.2507, 0.2507, 0.5], ["Mg", "8s", 0.2489, 0, 0.2455], ["Mg", "8t", 0.2497, 0.5, 0.2489], ["Cr", "1b", 0, 0, 0.5], ["O", "2g", 0, 0, 0.2664], ["O", "2h", 0.5, 0.5, 0.2514], ["O", "4i", 0, 0.5, 0.2537], ["O", "4l", 0.2609, 0, 0], ["O", "4m", 0.2437, 0, 0.5], ["O", "4n", 0.2513, 0.5, 0], ["O", "4o", 0.2489, 0.5, 0.5], ["O", "8r", 0.2494, 0.2494, 0.2506]], "relaxed_in": "r²SCAN+U (U = 1 eV on Cr)", "starting_structure": "a calculated one from the Alexandria database"}, "values": {"refractive_index_at_long_wavelengths": 1.71, "electronic_permittivity": 2.94, "refractive_index_at_589_nm": 1.74, "refractive_index_at_589_nm_by_polarisation": {"across c": 1.7, "along c": 1.81}, "birefringence_at_long_wavelengths": 0.074, "birefringence_at_589_nm": 0.107, "abbe_number": 31, "onset_of_direct_absorption_at_1_per_μm_eV": 3.5, "onset_above_band_gap_eV": 0.49, "onset_of_direct_absorption_at_10_per_μm_eV": 3.54, "direct_absorption_at_589_nm_per_μm": 0, "efficiency_of_an_ideal_solar_cell_0.5_μm_thick_by_direct_absorption_percent": 1.3}, "ground_state": {"method": "r²SCAN+U", "program": "dft", "energy_above_hull_meV_per_atom": 23, "magnetic_order": "ferromagnetic", "kind_of_order_is_decided_in_this_method": false}, "notes_on_the_results": {"notes": ["Every transition is moved up by 1.82 eV, which makes the least direct gap 3.05 eV, as in HSE06. The band gap in HSE06 is 3.01 eV, and without phonons nothing is absorbed between the two. The calculated cell is nearly 32 copies of a smaller one, whose bands it folds together, so the least direct gap here may be an indirect gap of that smaller cell.", "The transition across r²SCAN+U's least direct gap, at R in this cell's folded zone, is forbidden or nearly so: its Kane energy 2|p|²/m is under 0.01 eV. No transition at that point up to 3.0 eV higher has a mean Kane energy of 1 eV.", "Direct absorption that is under 1 per μm, but can still matter in a thick piece, begins at the least direct gap of 3.05 eV.", "Some polarisation reaches 1 per μm at 3.49 eV, but from 5.44 to 6.48 eV none does, and only at 6.49 eV do they all. By axis, it is first reached at 6.48 eV across c and 3.49 eV along c. In between, the strongest absorption falls back to 0.04 per μm, at 4.23 eV.", "Up to 10 eV, the mean ε₂, smoothed by 0.1 eV, has peaks of 1.2 at 3.6 eV, 0.64 at 5.2 eV and 1.6 at 8.7 eV.", "Sunlight (AM1.5G) offers 1.8 mA/cm² above the band gap of 3.01 eV, of which a film 500 nm thick on a mirror, with no reflection at its front, absorbs 0.5. With only the radiative loss of a perfect absorber with that gap, a film's efficiency would be 1.3%. That is as uncertain as the absorption near the edge.", "The shift exceeds the gap that it corrects, so the strength of the absorption near the edge is uncertain. Where that absorption is strong, the index is uncertain too, even at long wavelengths. In a magnet one shift for all transitions is crude, and those within an ion's own shell, which colour many such crystals, are missing.", "A weaker band lies below the main absorption, and the onset at 1 per μm may be either's.", "The remaining notes are on the crystal's structure and ground state.", "The magnetic order is undecided, since the lowest states are too close to rank with confidence. The spins lie 8.4 Å or more apart and hardly couple, so they would be paramagnetic at all but the lowest temperatures."]}, "run_times": {"this_property": ["HSE06 single point with band energies (64 atoms, 8 k-points, bands at 4 k-points, spin-polarised): 67 s on 32 vCPUs (Intel Xeon).", "r²SCAN+U single point with independent-particle optics (64 atoms, 150 k-points, 418 bands, k·p interpolation between the k-points, spin-polarised): 6.0 min on 16 vCPUs (Intel Xeon).", "r²SCAN+U single point with independent-particle optics (64 atoms, 150 k-points, 1 k-point for the optics, 81 empty bands, spin-polarised): 2.8 min on 16 vCPUs (Intel Xeon).", "Together these used 3.0 vCPU-hours."]}}